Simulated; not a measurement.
{"formula": "Zr3O3N2", "space_group": "Cmcm", "property": "large polarons", "method": {"name": "r²SCAN, by Fröhlich's model and Feynman's solution of it, from the band masses, the Born charges and the vibrations at Γ", "program": "dft", "known_error": "In our tests on six simple semiconductors and halides, the electrons' coupling lay within 20% of the value that follows from measurements in five (listed by Devreese, arXiv:cond-mat/0004497) and was half of it in CuCl (whose measured phonon we took from memory), and holes, edges of d or f bands and compounds of Pb, Bi or Po weren't tested."}, "notes": ["Masses are in electron masses, at the polar phonons' energy from each band edge, and α is the Fröhlich coupling. The model leaves out short-range forces, which can trap a carrier whatever its α.", "Here k is in the reciprocal vectors of the cell that is given.", "The remaining notes are on the crystal's structure and ground state.", "The gap in r²SCAN is typically 20 to 30% too narrow, by our tests."], "structure": {"cell": {"a": 4.048, "b": 10.643, "c": 10.646}, "sites": [["Zr", "4c", 0, 0.1909, 0.25], ["Zr", "8f", 0, 0.1434, 0.5577], ["O", "4c", 0, 0.753, 0.25], ["O", "8f", 0, 0.0436, 0.1156], ["N", "8f", 0, 0.2987, 0.0789]], "relaxed_in": "r²SCAN", "starting_structure": "a calculated one from the Materials Project"}, "values": {"electron_frohlich_coupling": 1.96, "electron_polaron_binding_meV": 172, "electron_polaron_mass_m_e": 1.6, "hole_frohlich_coupling": null, "hole_polaron_binding_meV": null, "hole_polaron_mass_m_e": null, "mean_longitudinal_polar_phonon_meV": 86}, "ground_state": {"method": "r²SCAN", "program": "dft", "energy_above_hull_meV_per_atom": 7, "magnetic_order": "none"}, "notes_on_the_results": {"notes": ["ε∞ is 5.36 and ε₀ is 19.0, and 1/ε∞ − 1/ε₀, as a mean over directions, is 0.133. The longitudinal polar modes that screen most lie between 72 and 96 meV.", "Electrons, at the zone-boundary point k = (0, 1, 0): the conductivity mass is 0.94, and α uses ⟨√m⟩² = 1.3. Summed over the polar modes, α is 1.96, and with a mean phonon of 85 meV the length √(ħ/2mω) is 5.8 Å. That is only a few atomic spacings, so the model's values are rough. The polaron is bound by 172 meV, and its mass is 1.6. With the band's anisotropy, the coupling is taken to add to the polaron's mass as α = 2.64 would in a round band. By direction and band, the masses run from about 0.39 to 3.8 or more, so one mass stands for them only roughly.", "Holes, at a point near k = (0.23, 1, 0.06): the conductivity mass is 0.85, and α uses ⟨√m⟩² = 1.2. Summed over the polar modes, α is 1.88, and with a mean phonon of 85 meV the length √(ħ/2mω) is 6.1 Å. The polaron is bound by 164 meV, and its mass is 1.4. With the band's anisotropy, the coupling is taken to add to the polaron's mass as α = 2.56 would in a round band. By direction and band, the masses run from about 0.34 to 3.6 or more, so one mass stands for them only roughly. None of these numbers for the holes counts as a value, since in r²SCAN another valley at Γ, or a flat stretch of the band, lies within 0.05 eV of their edge, and the model leaves that out."]}, "run_times": {"this_property": ["r²SCAN DFPT Γ-point phonons, permittivity and Born charges with their ground state (16 atoms, 48 k-points, further k-points of its own for the field's response): 45 s on 16 vCPUs (AMD EPYC).", "r²SCAN single point with band energies, 2 runs (16 atoms, 48 k-points): 9 s (bands at 56 k-points) and 19 s (bands at 197 k-points) on 16 vCPUs (AMD EPYC).", "r²SCAN single point with band energies, 6 runs (16 atoms, 48 k-points): from 10 s (bands at 1 k-point) to 13 s (bands at 7 k-points) on 4 vCPUs (AMD EPYC), summing to 68 s.", "Together these used 24 vCPU-minutes."]}}